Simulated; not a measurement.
{"formula": "SrIn2O4", "space_group": "Pnma", "property": "relaxed structure and ground state", "method": {"name": "vdW-DF2", "program": "VASP 6.6.1", "in_general": "The crystal is relaxed with density functional theory in VASP, a plane-wave PAW code, using vdW-DF2, a nonlocal van der Waals functional, with spin. DFT starts from a learned potential's guess (PET-MAD or PET-OMat) where that lies near the starting structure, and from the starting structure too where the guess goes far. A few collinear magnetic orders are tried wherever a moment survives, and the relaxation keeps the starting symmetry unless such an order lowers it. All this is at 0 K, for perfectly ordered crystals, without zero-point energy, spin–orbit coupling or a Hubbard U. VASP gives the energies, forces and stresses, and our own optimiser moves the atoms and the cell, with the stress corrected for the finite cutoff."}, "values": {"volume_Å3_per_atom": 14.48, "density_g_per_cm3": 6.25, "formation_energy_eV_per_atom": -2.173, "band_gap_eV": 1.51, "least_direct_gap_eV": 1.57, "magnetic_order": "none"}, "structure": {"cell": {"a": 10.142, "b": 3.378, "c": 11.836}, "sites": [["Sr", "4c", 0.2439, 0.25, 0.152], ["In", "4c", 0.069, 0.25, 0.3883], ["In", "4c", 0.0819, 0.25, 0.8936], ["O", "4c", 0.0825, 0.25, 0.5736], ["O", "4c", 0.2938, 0.25, 0.8307], ["O", "4c", 0.3794, 0.25, 0.5227], ["O", "4c", 0.475, 0.25, 0.2825]], "relaxed_in": "vdW-DF2", "starting_structure": "a measured one from the Crystallography Open Database", "before_relaxation": {"space_group": "Pnma", "cell": {"a": 9.809, "b": 3.265, "c": 11.449}, "sites": [["Sr", "4c", 0.2447, 0.25, 0.1528], ["In", "4c", 0.0708, 0.25, 0.3889], ["In", "4c", 0.0804, 0.25, 0.8936], ["O", "4c", 0.083, 0.25, 0.571], ["O", "4c", 0.296, 0.25, 0.827], ["O", "4c", 0.379, 0.25, 0.519], ["O", "4c", 0.477, 0.25, 0.278]]}}, "measured": ["Measured at an unlisted temperature: a = 9.809 Å, b = 3.265 Å and c = 11.449 Å (Zeitschrift für anorganische und allgemeine Chemie, 1973; COD 2002261). The relaxed volume is 10.6% larger. In the measured cell, the relaxed fractional coordinates put every atom within 0.06 Å of its measured place."], "notes_on_the_results": {"notes": ["Relaxed SrIn₂O₄: space group Pnma, 28 atoms in the primitive cell, 14.48 Å³ per atom, 6.25 g/cm³", "Neighbours: Sr has 8 O at 2.60 to 2.84 Å. In1 and In2 have 6 O at 2.20 to 2.33 Å [InO₆ octahedron, angles 81 to 105°]. O1, O2 and O3 have 3 In at 2.20 to 2.33 Å and 2 Sr at 2.60 to 2.73 Å. O4 has 3 In (2 at 2.22 and 1 at 2.23 Å) and 2 Sr at 2.81 and 2.84 Å. The shortest Sr–In distance is 3.31 Å, Sr–Sr 3.38 Å and In–In 3.38 Å.", "Formation energy: −2.173 eV per atom, from fcc Sr (space group Fm-3m), tetragonal In (space group I4/mmm) and O₂ molecules.", "Magnetism: no moments survive from a start with parallel spins.", "Band gap (vdW-DF2): 1.51 eV, indirect, from a point near k = (0.5, 0.15, 0.5) to Γ. The least direct gap is 1.57 eV, at Γ. Here k is in the reciprocal axes of the conventional cell."]}, "run_times": {"this_calculation": ["VASP, vdW-DF2 single point, 2 runs (28 atoms): 4.1 min (12 k-points, spin-polarised, light settings) and 4.1 min (60 k-points) on 32 vCPUs (AMD EPYC).", "The learned potential PET-OMat, finite-difference Hessian to precondition DFT's relaxation (28 atoms): 12 s on 4 vCPUs (AMD EPYC).", "VASP, vdW-DF2 relaxation (28 atoms, 12 k-points, 6 steps): 12 min on 32 vCPUs (AMD EPYC).", "VASP, vdW-DF2 single point with band energies (28 atoms, 24 k-points, bands at 95 k-points): 23 min on 32 vCPUs (AMD EPYC).", "Together these used 23 vCPU-hours."]}}